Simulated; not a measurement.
{"formula": "BaPtGa3", "space_group": "I4mm", "property": "plasma frequency and Fermi velocity", "method": {"name": "r²SCAN", "program": "The DFT code and BoltzTraP2 26.3.1", "known_error": "In our tests on 28 metals, its plasma frequencies missed the measured ones by 13% in the median and were mostly too high, most of all in the magnets Fe and FeSn, at 1.7 and 2.6 times the measured."}, "notes": ["BoltzTraP2 interpolated the bands from 180 irreducible k-points. The sums over the Fermi surface are at 300 K, without spin–orbit coupling. The plasma frequency is Drude's, unscreened. All electrons are taken to have one mean free path λ, which isn't calculated. Correlations that make electrons heavier are left out."], "structure": {"cell": {"a": 4.522, "c": 10.679}, "sites": [["Ba", "2a", 0, 0, 0], ["Pt", "2a", 0, 0, 0.365], ["Ga", "2a", 0, 0, 0.606], ["Ga", "4b", 0, 0.5, 0.2512]], "relaxed_in": "r²SCAN", "starting_structure": "a calculated one from the Alexandria database"}, "values": {"plasma_frequency_eV": 5.11, "rms_fermi_velocity_1e5_m_per_s": 6.86, "resistivity_times_mean_free_path_1e-16_ohm_m2": 13.6, "lowest_plasma_frequency_eV": 4.08, "highest_plasma_frequency_eV": 5.56, "resistivity_times_mean_free_path_along_best_axis_1e-16_ohm_m2": 11.4, "resistivity_times_mean_free_path_along_worst_axis_1e-16_ohm_m2": 22.4}, "ground_state": {"method": "r²SCAN", "program": "dft", "energy_above_hull_meV_per_atom": 8, "magnetic_order": "none"}, "notes_on_the_results": {"notes": ["The plasma frequency is 5.56 eV in the ab plane and 4.08 along c, with a root mean square of 5.11. On their own k-mesh, these sums have 0.46 states per eV and atom at the Fermi level.", "The resistivity times λ is 11.4 × 10⁻¹⁶ Ω m² in the ab plane and 22.4 along c, with a harmonic mean of 13.6."]}, "run_times": {"this_property": ["r²SCAN single point with band energies, 3 runs (5 atoms, 400 k-points): from 13 s (bands at 66 k-points) to 32 s (bands at 320 k-points) on 4 vCPUs (AMD EPYC), summing to 69 s.", "BoltzTraP2, band interpolation and Boltzmann transport, 2 runs (5 atoms, 3 bands): 7 s (66 irreducible k-points) and 7 s (180 irreducible k-points) on 4 vCPUs (AMD EPYC).", "Together these used 5.5 vCPU-minutes."]}}